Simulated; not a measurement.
{"material": "LaZn₄ on ZnO(10-10)", "family": "contacts to zinc oxide and gallium oxide", "design": {"semiconductor": "ZnO", "face": "(10-10)", "contact": "LaZn4"}, "name": "LaZn₄ on ZnO(10-10)", "semiconductor": "ZnO", "semiconductor_face": "(10-10)", "contact": "LaZn4", "contact_structure": "relaxed from COD 2018489", "contact_space_group": "Cmcm", "spin": "none, so any magnetic order is left out", "terminating_element": null, "segregated_element": null, "method": "Periodic cells of alternating semiconductor and contact, each with two interfaces and its own orientation of the contact, which takes the strain. The learned potential PET-MAD chose each cell's endings and arrangement. Our DFT code then relaxed all but the semiconductor's middle in r²SCAN (PAW, 480 eV). A barrier joins r²SCAN's Fermi level to the bulk's HSE06 band edges through the electrostatic potential in that middle, with spin–orbit coupling in the valence edge. It and the interface energy are means of the cell's two interfaces. The interface energy is against the bulk semiconductor and the strained contact, whose strain energy is the learned potential's, at the chemical potentials given, which are in the middle of any range that is left free, and against the pure element for any added atoms. That with no reservoir has each cell at the potentials that favour it least, of those that the two crystals allow. A relaxation has settled once its forces are under 0.12 eV/Å and the next step promises under 0.03 eV, or once they are under 0.35 eV/Å and two steps have gained under 0.03 eV.", "check_against_measurements": {"summary": "This method failed its comparison with measurements on such contacts. Against published electron barriers of 28 contacts on ZnO and β-Ga₂O₃, it was 0.57 eV off (root mean square), and 0.28 eV too low on average. The difference between two contacts was 0.75 eV off, which is worse than the 0.25 eV of predicting none, as it makes barriers vary with the metal far more than measured ones do. Compounds and interface energies are unchecked. That comparison came before the search was made to favour stoichiometric faces, and a rerun of most of its cases was still worse than predicting none. The calculated gaps of ZnO and β-Ga₂O₃ are only 2.50 and 4.19 eV, against a measured 3.35 (as quoted in Allen's thesis, University of Canterbury, 2008) and 4.88 (as quoted by Mock et al., Physical Review B 96, 245205, 2017), so hole barriers are probably too low. So these values are this method's, and aren't known to be a real contact's.", "properties": {}}, "notes": ["every interface is clean and at 0 K; the search lets the outer 3 to 4 Å of each crystal mix, which for a reactive metal can take up most or all of the contact, as that may be only 11 Å thick", "the search is short and can miss the lowest arrangement, and the barriers have no image lowering or band bending", "the k-mesh is shifted to leave out the zone's centre, so states at a band's very edge aren't sampled; a negative barrier means that the Fermi level lies in the band, and its size is rough", "VASP supplied the band edges' small steps from the k-mesh to the true extrema, and the spin–orbit shift", "in choosing the cells, any more or less O than a stoichiometric face has was priced at whichever end of the semiconductor's range of chemical potentials favours it least"], "caution": "Some of these results are doubtful; see the notes after them.", "electron_barrier_eV": -0.45, "hole_barrier_eV": 2.95, "hse06_band_gap_eV": 2.5, "interface_energy_J_per_m2": -0.79, "interface_energy_with_no_reservoir_J_per_m2": -0.02, "values_are": "means over the cells", "cells_without_a_result": 0, "barrier_standard_error_eV": 0.78, "barrier_standard_error_is": "from the difference between a cell's two interfaces", "chemical_potentials_against_the_elements_eV": {"Zn": -0.23, "O": -3.04, "La": -0.94}, "cells": [{"contact_face": "(001)", "contact_strains_percent": [3.1, 2.3], "area_angstrom2": 33.8, "formula": "La8O32Zn50", "electron_barrier_eV": -0.45, "hole_barrier_eV": 2.95, "interface_energy_J_per_m2": -0.79, "rough_electron_barriers_at_the_semiconductors_upper_and_lower_faces_from_the_field_in_its_middle_eV": [-1.23, 0.33], "k_mesh": [6, 6, 1], "largest_force_eV_per_angstrom": 0.104, "relaxation_settled": true, "thickest_mixed_layer_angstrom": 2.8, "contact_atoms": 26, "contact_atoms_over_3.6_angstrom_from_the_semiconductors": 12, "structure_from_the_learned_potential": {"lattice_angstrom": [[3.239, 5.226, 0.0], [-3.239, 5.226, 0.0], [-0.736, -3.104, 39.075]], "species": ["Zn", "La", "Zn", "Zn", "Zn", "Zn", "Zn", "Zn", "La", "Zn", "O", "O", "La", "Zn", "O", "Zn", "O", "O", "Zn", "O", "Zn", "O", "Zn", "Zn", "O", "O", "O", "Zn", "Zn", "Zn", "O", "Zn", "O", "Zn", "O", "Zn", "O", "Zn", "O", "Zn", "O", "Zn", "O", "Zn", "O", "Zn", "O", "Zn", "O", "Zn", "O", "Zn", "O", "Zn", "O", "Zn", "O", "Zn", "O", "Zn", "O", "Zn", "Zn", "O", "O", "Zn", "Zn", "O", "O", "La", "O", "O", "La", "La", "Zn", "Zn", "Zn", "Zn", "Zn", "Zn", "Zn", "Zn", "La", "Zn", "Zn", "La", "Zn", "Zn", "Zn", "Zn"], "cartesian_positions_angstrom": [[2.356, 4.407, -17.707], [-0.796, 5.016, -17.685], [-0.997, 1.673, -17.707], [1.153, 2.373, -16.608], [0.422, 7.978, -16.344], [-0.209, 0.45, -15.501], [-0.704, 3.027, -14.986], [1.789, 3.6, -14.61], [0.044, 6.009, -13.637], [0.706, 9.346, -13.576], [-1.795, 5.512, -12.264], [1.47, 5.891, -12.02], [-0.029, 2.13, -11.931], [-1.592, 5.03, -10.294], [1.526, 3.068, -10.28], [1.557, 5.032, -10.25], [-1.491, 3.084, -10.23], [-0.001, 0.561, -9.459], [0.014, 7.737, -9.452], [-0.035, 5.756, -9.35], [0.025, 2.529, -9.045], [0.001, 8.414, -7.555], [-0.001, 10.389, -7.503], [-0.01, 5.239, -7.439], [0.007, 3.261, -7.32], [1.639, 5.843, -6.568], [-1.649, 5.845, -6.558], [1.575, 7.823, -6.504], [-1.568, 7.823, -6.496], [1.622, 5.236, -4.668], [1.628, 3.256, -4.662], [-1.623, 5.231, -4.662], [-1.627, 3.252, -4.666], [0.0, 2.62, -3.74], [0.0, 0.64, -3.74], [0.0, 7.846, -3.74], [0.0, 5.866, -3.74], [0.0, 0.008, -1.87], [0.0, 8.479, -1.87], [0.0, 5.233, -1.87], [0.0, 3.253, -1.87], [1.619, 2.62, -0.935], [-1.619, 5.866, -0.935], [-1.619, 2.62, -0.935], [1.619, 5.866, -0.935], [-1.619, 5.233, 0.935], [-1.619, 3.253, 0.935], [1.619, 5.233, 0.935], [1.619, 3.253, 0.935], [0.0, 7.846, 1.87], [0.0, 5.866, 1.87], [0.0, 2.62, 1.87], [0.0, 0.64, 1.87], [0.0, 5.233, 3.74], [0.0, 3.253, 3.74], [0.0, 0.008, 3.74], [0.0, 8.479, 3.74], [-1.62, 2.602, 4.652], [1.619, 5.846, 4.746], [1.619, 2.626, 4.591], [-1.619, 5.875, 4.67], [-1.617, 5.175, 6.42], [1.621, 5.144, 6.554], [1.62, 3.167, 6.519], [-1.618, 3.191, 6.645], [-0.077, 7.687, 7.424], [0.078, 2.46, 7.425], [-0.008, 5.679, 7.642], [0.013, 0.452, 7.642], [-1.617, 4.578, 9.307], [0.052, 8.066, 9.402], [-0.045, 2.841, 9.405], [1.622, 6.324, 9.714], [1.625, 2.916, 11.271], [-0.416, 5.324, 11.952], [-2.821, 5.321, 11.954], [-1.616, 3.135, 12.666], [1.618, 5.851, 13.019], [-0.302, 4.687, 14.362], [0.3, 9.912, 14.365], [-1.618, 6.498, 15.581], [1.617, 3.739, 15.634], [1.624, 7.213, 15.702], [0.267, 10.034, 17.067], [-0.269, 4.814, 17.068], [-1.619, 7.648, 18.494], [-1.615, 3.197, 18.533], [1.613, 5.864, 18.518], [0.264, 10.039, 19.911], [-0.292, 4.85, 19.934]]}, "structure_relaxed_in_r2scan": {"lattice_angstrom": [[3.239, 5.226, 0.0], [-3.239, 5.226, 0.0], [-0.779, -3.064, 39.076]], "species": ["Zn", "La", "Zn", "Zn", "Zn", "Zn", "Zn", "Zn", "La", "Zn", "O", "O", "La", "Zn", "O", "Zn", "O", "O", "Zn", "O", "Zn", "O", "Zn", "Zn", "O", "O", "O", "Zn", "Zn", "Zn", "O", "Zn", "O", "Zn", "O", "Zn", "O", "Zn", "O", "Zn", "O", "Zn", "O", "Zn", "O", "Zn", "O", "Zn", "O", "Zn", "O", "Zn", "O", "Zn", "O", "Zn", "O", "Zn", "O", "Zn", "O", "Zn", "Zn", "O", "O", "Zn", "Zn", "O", "O", "La", "O", "O", "La", "La", "Zn", "Zn", "Zn", "Zn", "Zn", "Zn", "Zn", "Zn", "La", "Zn", "Zn", "La", "Zn", "Zn", "Zn", "Zn"], "cartesian_positions_angstrom": [[2.311, 4.404, -17.713], [-0.702, 5.007, -17.639], [-0.978, 1.682, -17.652], [1.2, 2.293, -16.571], [0.424, 8.076, -16.425], [-0.093, 0.366, -15.644], [-0.731, 2.885, -15.002], [1.724, 3.738, -14.742], [0.028, 6.06, -13.646], [0.689, 9.326, -13.629], [-1.806, 5.552, -12.263], [1.451, 5.942, -11.993], [-0.042, 2.167, -11.955], [-1.602, 5.056, -10.327], [1.516, 3.098, -10.252], [1.553, 5.055, -10.269], [-1.497, 3.116, -10.205], [-0.006, 0.564, -9.434], [0.009, 7.747, -9.473], [-0.048, 5.77, -9.346], [0.016, 2.539, -9.049], [-0.003, 8.412, -7.543], [-0.003, 10.385, -7.515], [-0.016, 5.243, -7.456], [0.002, 3.266, -7.309], [1.636, 5.842, -6.566], [-1.654, 5.844, -6.552], [1.573, 7.82, -6.507], [-1.573, 7.821, -6.499], [1.622, 5.235, -4.673], [1.628, 3.257, -4.658], [-1.623, 5.23, -4.666], [-1.627, 3.251, -4.662], [0.0, 2.62, -3.74], [0.0, 0.64, -3.74], [0.0, 7.846, -3.74], [0.0, 5.866, -3.74], [0.0, 0.008, -1.87], [0.0, 8.479, -1.87], [0.0, 5.233, -1.87], [0.0, 3.253, -1.87], [1.619, 2.62, -0.935], [-1.619, 5.866, -0.935], [-1.619, 2.62, -0.935], [1.619, 5.866, -0.935], [-1.619, 5.233, 0.935], [-1.619, 3.253, 0.935], [1.619, 5.233, 0.935], [1.619, 3.253, 0.935], [0.0, 7.846, 1.87], [0.0, 5.866, 1.87], [0.0, 2.62, 1.87], [0.0, 0.64, 1.87], [0.0, 5.233, 3.74], [0.0, 3.253, 3.74], [0.0, 0.008, 3.74], [0.0, 8.479, 3.74], [-1.619, 2.605, 4.679], [1.62, 5.85, 4.74], [1.62, 2.621, 4.604], [-1.619, 5.866, 4.673], [-1.617, 5.162, 6.426], [1.621, 5.143, 6.555], [1.622, 3.168, 6.52], [-1.618, 3.175, 6.682], [-0.09, 7.674, 7.433], [0.095, 2.448, 7.431], [-0.005, 5.673, 7.65], [0.009, 0.447, 7.65], [-1.616, 4.553, 9.314], [0.031, 8.04, 9.412], [-0.019, 2.817, 9.408], [1.626, 6.325, 9.707], [1.621, 2.868, 11.29], [-0.412, 5.27, 11.946], [-2.831, 5.263, 11.942], [-1.605, 3.148, 12.705], [1.617, 5.929, 13.012], [-0.301, 4.738, 14.38], [0.31, 9.971, 14.381], [-1.609, 6.496, 15.658], [1.616, 3.72, 15.65], [1.617, 7.231, 15.696], [0.294, 10.042, 17.115], [-0.291, 4.818, 17.134], [-1.6, 7.714, 18.492], [-1.624, 3.188, 18.543], [1.603, 5.914, 18.539], [0.278, 10.049, 19.921], [-0.324, 4.869, 19.968]]}}], "notes_on_the_results": {"notes": ["in cell 1 one or more of the contact's atoms have at least four O neighbours, as in their oxide, which the mixed layer's thickness can miss; the barrier is that of this reacted interface", "at electron barriers under 0.37 eV the Fermi level is inside r²SCAN's own conduction band, whose electrons may hold the barrier up", "in its cell the two crystals have mixed, so the interface isn't abrupt: the barrier there is that of the mixed layer found, and not of the contact's own crystal and face, and the interface energy includes the heat of that reaction, as far as this thin cell and short search let it go", "the search could add or remove atoms at the chemical potentials given, as if from a reservoir, and the interface energy includes what that gained; had the two crystals been their only source, with pure elements left over, the same cells would give −0.02 J/m², or less if those elements reacted in turn"]}, "run_times": ["structure search with the learned potential PET-MAD (90 atoms): 627 s on 16 vCPUs (AMD EPYC).", "r²SCAN relaxation in our DFT code (90 atoms): 83 s on 16 vCPUs (Intel Xeon).", "r²SCAN single point in our DFT code (90 atoms): 461 s on 16 vCPUs (Intel Xeon)."]}